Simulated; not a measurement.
{"fragment": "SiHCl2", "formula": "SiHCl2", "covered_by": "PF3*, 2 in the cell, or 1.7 a nm²", "face": "NiSi₂(111)", "about": "Part of a network of reactions for the thermal atomic layer deposition of NiSi2 on itself. The slab was cut from the crystal at rev-vdW-DF2's lattice (a = 5.437 Å), and is 10.9 Å thick, with its lowest 50% of atoms held and Si outermost. In rev-vdW-DF2 it had the lowest surface energy of 18 endings of 9 low-index faces that aren't polar, each in its smallest cell, at chemical potentials midway between those of the film's equilibria with its two neighbouring solids. In rev-vdW-DF2's tests of this slab with Cl, CO and an adatom, a finer k-mesh than the energies' moved an energy of adsorption by up to 0.02 eV (2.5%), a wider cell (where the site was the same) by 0.009 eV (1.1%), and more held layers by 0.01 eV (1.2%), where the percentages are of those energies' mean size.", "method": "Plane-wave PAW DFT in our DFT code. rev-vdW-DF2 made the structures and vibrations, from starts that learned potentials proposed, and r²SCAN+rVV10, optB88-vdW and RPBE are single points on those structures. optB88-vdW is close kin to rev-vdW-DF2, so their agreement shows little. RPBE has no dispersion, so it binds large fragments too weakly, to the slab and to each other. A star marks what is adsorbed. Energies are electronic, with no zero-point energy unless they say so. PET-MAD ran with D3 dispersion. The slab is Ni36Si72, with its lowest 54 atoms held, in a cell of 1.15 nm² by 27.5 Å, with a dipole correction. Its k-mesh is 2×2 shifted for structures and 3×3 shifted for energies, which are extrapolated from a Gaussian smearing of 0.2 eV. Each energy had a search for lower electronic states. rev-vdW-DF2's also tested for a magnet, and the other methods have spin only where it found one. In a bond or a structure the slab's atoms are marked (s) and the layer's (l), and z is from the slab's highest atom under the layer alone. Atoms count as bonded within 1.22 times the sum of their covalent radii plus 0.1 Å, and hollows of different stacking aren't told apart. Wavenumbers are with the slab held still, so by the reduced mass the stretch of a bond to one of its atoms is too low, by up to about half where that atom is much the lighter. The layer is held still too, so the stretch of a heavy atom's bond to one of its light atoms can be several times too low. The layer's copies are spectators, and whatever the equation names is added to them. Every structure has that same count, which stay whole on the slab but are arranged anew, and its energy is taken against the layer alone, as its own search arranged it, which needn't be the lowest way. What is added can squeeze the spectators into the rest of a small cell, which can cost more than on a wide face at this coverage. Only a metal atom that is added, bare or in a complex, may bond to spectators, and not if one of its ligands is their like. Any other bond to one counts as another species, and so as another step. Whether such a layer would form, or last at a process's temperature, isn't tested here.", "the_layer_alone_in_rev-vdW-DF2": {"copies_by_their_bonds": {"P to 1 Si": 2}}, "known_errors": ["Against 9 binding energies of H, O and small molecules on Ru, Rh and Ir, derived from measurements, the mean absolute error was 0.33 eV (29% of the mean size) in rev-vdW-DF2, 0.49 (43%) in r²SCAN+rVV10, 0.33 (29%) in optB88-vdW and 0.29 (25%) in RPBE. In rev-vdW-DF2, all of them were too strong. RPBE's error is mostly that of NH₃ and two alkanes, which it binds too weakly or not at all. In rev-vdW-DF2, 7 differences between them of over 0.2 eV (0.61 on average) were 25% off, and 100% had the right sign. So rev-vdW-DF2 missed our pass mark (0.2 eV and 25%, with differences under 50% off and 85% right in sign). Trends between faces are barely tested. No measured case had a halogen, a precursor or a large ligand, or was on Mo or a compound.", "That check is of clean faces. Among spectators only two values were checked, water's binding among O on Ru and CO's barrier to burning among O on Rh (with 0.44 of a layer, against the measured 0.5), and the mean absolute error was 0.18 eV (20% of the mean size) in rev-vdW-DF2, 0.33 (37%) in r²SCAN+rVV10, 0.18 (21%) in optB88-vdW and 0.27 (30%) in RPBE. These are too few for a pass.", "A lower arrangement may exist. A fragment that is no step's reactant has seldom had such a start.", "Of 161 random states and tops on covered faces, a search twice as long from another seed found one lower by over 0.1 eV for 29 (18%), by 1.12 eV at most, and only a higher one for 25. It found one for 1 of the 2 that had none.", "In 14 random cases with no spin in the narrower cells, VASP's r²SCAN+rVV10 gave the saddles' heights over their two ends within 0.008 eV of this program's on average (1.0% of their mean size), and 0.04 eV at worst."], "search": "The learned potential PET-MAD relaxed 65 starts, and then 32 changes to the lowest. Some were set aside, as it broke up (2 starts). Another learned potential relaxed the lowest again. DFT relaxed 5 of the proposed structures.", "reaction": "2 HCl(g) + SiH4(g) → SiHCl2* + 2.5 H2(g)", "its_energy_eV": {"covered": {"rev-vdW-DF2": -2.56, "r²SCAN+rVV10": -2.69, "optB88-vdW": -2.72, "RPBE": -1.77, "range": "0.95 eV, 39% of their mean size (0.16 eV without RPBE)", "signs": "agree"}, "clean": {"rev-vdW-DF2": -2.42, "r²SCAN+rVV10": -2.57, "optB88-vdW": -2.54, "RPBE": -1.64}}, "rise_from_the_clean_face_eV": {"rev-vdW-DF2": -0.14, "r²SCAN+rVV10": -0.11, "optB88-vdW": -0.18, "RPBE": -0.12, "range": "0.07 eV, 51% of their mean size (0.07 eV without RPBE)", "signs": "agree"}, "in_rev-vdW-DF2": {"bonded": "Si to 1 Si", "bonded_on_the_clean_face": "Si to 1 Si", "bonds_to_the_slab_Å": {"Si2–Si(s)": [2.34]}, "own_bonds_Å": {"Cl1–Si2": 2.08, "Si2–H3": 1.49, "Si2–Cl4": 2.08}, "bader_charge_e": -0.2, "bader_charges_e": {"Cl1": -0.75, "Si2": 1.92, "H3": -0.62, "Cl4": -0.75}, "work_function_eV": {"the_layer_alone": 4.33, "with_it": 4.62}, "wavenumbers_cm-1": "26 27 34 104 104 188 289 479 512 694 722 2133", "to_the_nearest_spectators_Å": ["Cl4–F(l) 4.17", "Cl4–F(l) 4.56"], "structure_Å": "Cl1 0.00 0.00 3.06; Si2 -1.67 0.97 2.29; H3 -2.87 0.28 2.84; Cl4 -1.68 2.90 3.06; Si(s) -1.61 1.00 -0.05; F(l) -0.51 6.91 3.01; F(l) -6.18 3.64 3.02"}, "doubts": ["Some of these results are doubtful; see the notes after them."], "notes_on_the_results": {"doubts": ["In rev-vdW-DF2 2 of 5 starts of SiHCl2* didn't stay as they were. The lowest of those bonded to a spectator, or changed or pushed off one, 0.29 eV below the given state, which may be short-lived."]}, "run_times": ["a search for a fragment's layers with the learned potential PET-MAD (144 atoms): 3,262 s on 16 vCPUs (AMD EPYC).", "anneals by molecular dynamics, and relaxations with a learned potential, and not DFT (116 atoms): 118 s on one shared H100.", "relaxations with a learned potential, and not DFT, 2 runs (116 to 120 atoms): 2 s each on one shared H100.", "rev-vdW-DF2 relaxation of a slab in our DFT code, 9 runs (116 to 120 atoms): 98 to 568 s each on 16 vCPUs (AMD EPYC, Intel Xeon).", "rev-vdW-DF2 single point on a slab in our DFT code, with a search for lower electronic states, 3 runs (116 to 120 atoms): 38 to 541 s each on 16 vCPUs (AMD EPYC, Intel Xeon).", "a search for a fragment's poses with the learned potential PET-MAD (112 atoms): 816 s on 16 vCPUs (AMD EPYC).", "a search for a fragment's poses among spectators with the learned potential PET-MAD (120 atoms): 481 s on 16 vCPUs (AMD EPYC).", "r²SCAN+rVV10 single point on a slab in our DFT code, with a search for lower electronic states, 2 runs (116 to 120 atoms): 237 to 488 s each on 16 vCPUs (AMD EPYC, Intel Xeon).", "optB88-vdW single point on a slab in our DFT code, with a search for lower electronic states, 2 runs (116 to 120 atoms): 55 to 80 s each on 16 vCPUs (AMD EPYC).", "RPBE single point on a slab in our DFT code, with a search for lower electronic states, 2 runs (116 to 120 atoms): 62 to 140 s each on 16 vCPUs (AMD EPYC, Intel Xeon).", "rev-vdW-DF2 force constants of an adsorbate by finite differences in our DFT code (120 atoms): 1,428 s on 16 vCPUs (Intel Xeon)."]}